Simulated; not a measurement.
{"formula": "LaGa2Al4", "space_group": "Cmmm", "property": "plasma frequency and Fermi velocity", "method": {"name": "r²SCAN", "program": "The DFT code and BoltzTraP2 26.3.1", "known_error": "In our tests on 28 metals, its plasma frequencies missed the measured ones by 13% in the median and were mostly too high, most of all in the magnets Fe and FeSn, at 1.7 and 2.6 times the measured."}, "notes": ["BoltzTraP2 interpolated the bands from 1836 irreducible k-points. The sums over the Fermi surface are at 300 K, without spin–orbit coupling. The plasma frequency is Drude's, unscreened. All electrons are taken to have one mean free path λ, which isn't calculated. Correlations that make electrons heavier are left out."], "values": {"plasma_frequency_eV": 5.42, "rms_fermi_velocity_1e5_m_per_s": 6.64, "resistivity_times_mean_free_path_1e-16_ohm_m2": 12.3, "lowest_plasma_frequency_eV": 4.98, "highest_plasma_frequency_eV": 5.69, "resistivity_times_mean_free_path_along_best_axis_1e-16_ohm_m2": 11.8, "resistivity_times_mean_free_path_along_worst_axis_1e-16_ohm_m2": 12.8}, "structure": {"cell": {"a": 4.235, "b": 15.039, "c": 4.217}, "sites": [["La", "2a", 0, 0, 0], ["Ga", "4j", 0, 0.4161, 0.5], ["Al", "4i", 0, 0.3098, 0], ["Al", "4j", 0, 0.1862, 0.5]], "relaxed_in": "r²SCAN", "starting_structure": "a calculated one from the Alexandria database"}, "ground_state": {"method": "r²SCAN", "program": "dft", "energy_above_hull_meV_per_atom": 75, "magnetic_order": "none"}, "notes_on_the_results": {"notes": ["The plasma frequency is 5.69 eV along a, 5.57 along c and 4.98 along b, with a root mean square of 5.42. On their own k-mesh, these sums have 0.49 states per eV and atom at the Fermi level.", "The resistivity times λ is 11.8 × 10⁻¹⁶ Ω m² along a, 12.2 along b and 12.8 along c, with a harmonic mean of 12.3."]}, "run_times": {"this_property": ["r²SCAN single point with band energies (7 atoms, 336 k-points, bands at 102 k-points): 7 s on 4 vCPUs (AMD EPYC).", "r²SCAN single point with band energies, 6 runs (7 atoms, 336 k-points): from 6 s (bands at 264 k-points) to 15 s (bands at 1,836 k-points) on 16 vCPUs (AMD EPYC), summing to 54 s.", "BoltzTraP2, band interpolation and Boltzmann transport, 4 runs (7 atoms): from 8 s (4 bands, 102 irreducible k-points) to 27 s (5 bands, 1,836 irreducible k-points) on 4 vCPUs (AMD EPYC), summing to 55 s.", "Together these used 19 vCPU-minutes."]}}